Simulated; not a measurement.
{"formula": "KFe3Cl12", "space_group": "R3c", "property": "relaxed structure and formation energy", "method": {"name": "r²SCAN+U+rVV10 (U = 2.5 eV on Fe)", "program": "dft", "known_error": "On oxides and halides with a U in our tests, it missed measured formation enthalpies by 0.03 eV per atom and volumes by 2% on average. Its competing phases and elements may have used any of our builds. Put on one zero, their energies agreed within 0.13 meV per atom in nine of ten, but about one magnetic run in fifty ended in another state."}, "notes": ["The hull is built from a list of measured and predicted phases of these elements, in the same method. Most of those were relaxed by a learned potential and then loosely by DFT, which in a few left the potential's cell as it was.", "The energies of the metals with a U, and of O₂, F₂ and Cl₂, each have a shift that is fitted to measured formation enthalpies.", "The states at the Fermi level are averaged over about 0.1 eV.", "A label such as Cl1 counts that element's sites, in the structure's order.", "The formation energy is relative to bcc K, Fe's fitted energy and Cl₂'s fitted energy.", "Our list of phases has no other structure of this formula, so none was compared.", "r²SCAN+U+rVV10 can choose the wrong magnetic order, or give one to a crystal that really has none."], "caution": "Some of these results are doubtful; see the notes after them.", "values": {"formation_energy_eV_per_atom": -0.919, "energy_above_hull_meV_per_atom": 171, "band_gap_eV": 0.0, "states_at_fermi_level_per_eV_per_atom": 0.35, "unenhanced_sommerfeld_coefficient_mJ_per_K2_per_mol_of_atoms": 0.83, "density_g_per_cm3": 2.02, "volume_Å3_per_atom": 32.46, "magnetic_order": "ferromagnetic", "kind_of_order_is_decided_in_this_method": true, "net_moment_μB_per_formula_unit": 13.0, "dimensions_of_bonding": 3, "is_polar": true, "nearest_neighbours_Å": {"Fe–Cl": 2.16, "K–Cl": 3.1}, "neighbours": {"K": "9 Cl (3 at 3.10, 3 at 3.21 and 3 at 3.31 Å)", "Fe": "4 Cl at 2.16 to 2.21 Å [FeCl₄ tetrahedron, angles 103 to 115°]", "Cl1": "1 Fe at 2.16 Å", "Cl2": "1 Fe at 2.17 Å and 1 K at 3.31 Å", "Cl3": "1 Fe at 2.18 Å and 1 K at 3.10 Å", "Cl4": "1 Fe at 2.21 Å and 1 K at 3.21 Å"}, "shortest_distances_of_other_pairs_Å": {"K–Fe": 3.94}, "lowest_mixture_of_other_formulas": [{"formula": "FeCl3", "space_group": "R-3", "share_of_atoms": 0.75, "formation_energy_eV_per_atom": -1.054, "structure_is_from": "the Materials Project"}, {"formula": "KCl3", "space_group": "Pnma", "share_of_atoms": 0.25, "formation_energy_eV_per_atom": -1.197, "structure_is_from": "our own calculations"}], "energy_above_that_mixture_meV_per_atom": 171}, "structure": {"cell": {"a": 10.601, "c": 32.021}, "sites": [["K", "6a", 0, 0, 0], ["Fe", "18b", 0.0194, 0.3616, 0.283], ["Cl", "18b", 0.0481, 0.4963, 0.4618], ["Cl", "18b", 0.0234, 0.4707, 0.3408], ["Cl", "18b", 0.0795, 0.5077, 0.2296], ["Cl", "18b", 0.0631, 0.5231, 0.1033]], "relaxed_in": "r²SCAN+U+rVV10 (U = 2.5 eV on Fe)", "before_relaxation": {"source": "a calculated one from the Alexandria database", "space_group": "R3c", "cell": {"a": 11.162, "c": 34.796}, "sites": [["K", "6a", 0, 0, 0], ["Fe", "18b", 0.0123, 0.361, 0.2725], ["Cl", "18b", 0.0098, 0.4852, 0.4425], ["Cl", "18b", 0.0171, 0.4568, 0.3268], ["Cl", "18b", 0.0461, 0.4764, 0.2197], ["Cl", "18b", 0.0601, 0.5269, 0.1018]]}}, "notes_on_the_results": {"notes": ["DFT reaches this structure both by itself and after a learned potential has taken the relaxation's first steps. No distortion of lower symmetry was looked for, except any that an order of spins or orbitals brings, so the crystal may be unstable against one.", "The crystal's relaxation moved far from the starting structure.", "Occupations of the d shells' natural orbitals, out of 1 for each spin, with U = 2.5 eV on Fe: Fe, majority 1.00 × 3, 0.99, 0.95 and minority 0.29, 0.26, 0.24, 0.14 × 2.", "The electrons with a U may settle in several states, and this is the lowest that a search found in this cell.", "Any gap is under 0.05 eV. Its Fermi level lies about 0.3 eV below a gap of about 2.1 eV, with 4 holes between them for every 32 atoms.", "The crystal comes out as a metal with its U, which suits insulators: a U favours moments, and an order of charges or orbitals that would open a gap can be missed."]}, "run_times": {"relaxation_and_ground_state": ["The learned potential PET-OMat, first guess at the structure, which DFT may not use (32 atoms): 12 s on 4 vCPUs (AMD EPYC).", "r²SCAN+U+rVV10 single point, 33 runs: from 17 s (32 atoms, 9 k-points, spin-polarised, light settings) to 3.5 min (128 atoms, 8 k-points, spin-polarised, light settings) on 16 vCPUs, summing to 33 min.", "r²SCAN+U+rVV10 search for the lowest filling of the orbitals, 3 runs (32 atoms, 4 k-points, spin-polarised, light settings): 57 s to 7.8 min each on 4 vCPUs (Intel Xeon), summing to 16 min.", "r²SCAN+U+rVV10 relaxation, 3 runs (32 atoms, spin-polarised): from 42 s (16 k-points, 3 steps) to 4.5 min (50 k-points, 11 steps) on 16 vCPUs (Intel Xeon), summing to 6.4 min.", "r²SCAN+U+rVV10 single point with band energies, 2 runs (32 atoms, 100 k-points, spin-polarised): 1.8 min (bands at 6 k-points) and 3.2 min (bands at 28 k-points) on 16 vCPUs (Intel Xeon).", "Together these used 13 vCPU-hours."]}}